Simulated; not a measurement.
{"material": "amorphous SiO₂/largely crystalline HfO₂ with an oxide layer of 50% Be and 50% Ti", "family": "dipole layers between amorphous silica and largely crystalline hafnia", "design": {"dopant": "Ti", "codopant": "Be", "share": 50}, "added_cations_1e14_per_cm2": {"Be": 3.63, "Ti": 3.63}, "method": "Learned potentials made this structure. NEP89 quenched the two films, and PET-MAD relaxed them, and then, with every mass set to 25 u, melted the middle of the stack at 5000 K, held it at 3200 K for 4.5 ps, cooled it to 1400 K in 9 ps and then to 100 K, and relaxed it. r²SCAN at 500 eV (PAW, Γ point, dipole correction) then relaxed it for up to 12 steps, towards 0.12 eV/Å. Atoms tagged 0 stayed where the potentials put them, and those tagged 2 moved as one body. The undoped stacks' and crystalline oxides' values were calculated beforehand in the DFT code, with the same PAW files. A threshold shift is the vacuum step of a blank, which is the same stack with a layer of HfO₂, less this stack's.", "check_against_measurements": "This method missed its check: for six elements, differences between mean shifts were 0.32 V off, where 0.25 was allowed and predicting no change gives 0.44. That supports a large change's direction, and not its size. The other quantities are unchecked. No measured shift was compared for Be. Measured with Ti alone, in other stacks: about +0.25 V for 1 nm of its oxide (Maeng et al., Applied Physics Letters 96, 082905, 2010).", "limits": "There is no silicon channel, gate metal or fixed charge, and the layer was put at the interface by hand. The potentials have no explicit long-range electrostatics. PET-MAD's energies favour large dipoles more than r²SCAN's do, so it probably exaggerates differences between layers. The slab's free faces can set its gap. The melt's height is fixed by an assumed volume for each oxide, which the added thickness mostly repeats.", "note": "This is one small glass. Its step scatters from glass to glass by 0.6 to 1.2 V, depending on the layer, so only the mean of many is a prediction. A state's shares are as the DFT code divides it among the atoms, and another division would give other shares.", "zero_of_the_shifts": "The blank only adds HfO₂ to HfO₂, which should shift nothing, yet its vacuum step lies 0.26 ± 0.05 V from that of the stack with no layer, for an unknown cause. So the zero of these shifts is unsure by about that much, and those from the blank were mostly more negative than the measured ones.", "threshold_shift_of_all_cells_V": {"mean": 0.081, "standard_error": 0.068, "cells": 128, "mean_from_the_stack_with_no_layer": 0.345}, "r2SCAN": {"vacuum_step_hafnia_less_silica_eV": -1.686, "slab_gap_eV": 3.506, "highest_filled_state_shares": {"Si": 0.0, "O": 0.95, "Hf": 0.05, "Be": 0.0, "Ti": 0.0}, "lowest_empty_state_shares": {"Si": 0.0, "O": 0.2, "Hf": 0.03, "Be": 0.0, "Ti": 0.77}, "threshold_shift_V": -0.109, "largest_force_left_eV_per_angstrom": 0.037, "dopants": {"Be": {"effective_coordination_number": 3.19, "oxygen_bond_angstrom": 1.582, "share_of_its_oxygens_on_Si": 0.22, "share_of_its_oxygens_on_Hf": 0.44}, "Ti": {"effective_coordination_number": 3.88, "oxygen_bond_angstrom": 1.826, "share_of_its_oxygens_on_Si": 0.29, "share_of_its_oxygens_on_Hf": 0.36}}, "Si_O_Si_bridges": 45, "oxygens_on_one_Si": 6, "O_O_bonds": 0}, "structure_from_the_learned_potentials": {"cell_angstrom": [10.5, 10.5, 28.0], "elements": "Si O O Si O O Si O O O O O O O O O O O Si Si O Si O O O O Si Si O O Si O O Si Si O Si O Si Si O O O O Si Si O O O O O O O Si Si O O O Si Si Si O O Si O O O Si O O O Si O O O O Hf O O O O Hf O O O O Hf O O O O O O Hf O Hf O O Hf O O O O Hf Hf Hf Hf Hf O Hf Hf Hf Hf O Hf Hf Hf O Hf O O O O Hf O Hf O O O O O O O O O O Hf O O Hf O Hf O O O O O O Be O O O O Be Ti Ti O Ti O O Be Be O Ti", "tags": "00100110100011011001000010011011101100100111100001101101110010010111010111121121111211222212122221221222112121112122112211122111221212221122211211111111111111111111", "positions_angstrom": [[9.808, 4.388, 5.947], [6.827, 3.411, 7.741], [9.536, 6.811, 12.063], [0.954, 9.727, 6.394], [6.502, 7.398, 5.398], [5.016, 6.849, 9.743], [3.023, 4.516, 9.126], [2.878, 5.903, 8.303], [8.587, 7.479, 9.73], [0.759, 0.532, 5.408], [5.803, 4.938, 5.95], [9.678, 7.114, 7.402], [4.871, 8.53, 13.526], [4.182, 1.015, 11.471], [9.866, 4.404, 7.562], [3.054, 8.309, 9.307], [9.519, 1.321, 11.812], [4.779, 7.23, 7.235], [6.358, 0.833, 6.382], [8.596, 0.199, 11.088], [8.28, 4.0, 5.552], [10.03, 7.358, 5.839], [0.396, 3.266, 5.454], [7.738, 0.859, 7.281], [6.143, 4.616, 10.161], [0.888, 8.255, 5.713], [6.811, 3.658, 6.144], [9.939, 6.948, 10.493], [1.958, 10.133, 10.879], [4.859, 0.7, 7.098], [0.031, 4.192, 9.019], [2.543, 8.026, 12.118], [5.252, 6.101, 12.266], [3.263, 0.778, 7.533], [5.834, 3.454, 9.05], [3.526, 4.888, 10.652], [3.914, 7.117, 8.578], [10.159, 9.804, 7.416], [5.786, 1.418, 11.406], [6.037, 6.415, 6.593], [4.265, 3.652, 8.56], [10.348, 3.697, 12.51], [5.981, 2.126, 9.95], [1.611, 3.807, 8.937], [5.007, 5.61, 10.768], [0.844, 1.93, 6.259], [7.196, 6.24, 7.752], [6.655, 10.052, 5.401], [10.175, 5.834, 5.272], [1.621, 2.101, 11.212], [10.372, 5.547, 9.869], [2.39, 1.992, 6.822], [0.651, 7.967, 10.26], [2.734, 1.022, 10.678], [7.415, 8.677, 5.795], [9.039, 9.321, 11.802], [9.922, 3.03, 9.957], [3.136, 1.081, 9.109], [9.21, 0.554, 7.928], [8.287, 7.394, 8.17], [0.02, 2.538, 11.405], [6.299, 2.237, 5.538], [8.869, 8.301, 5.151], [2.1, 8.552, 10.63], [10.222, 1.77, 7.459], [6.081, 2.19, 12.823], [6.982, 0.303, 11.345], [5.789, 7.201, 13.334], [7.6, 8.695, 7.438], [8.958, 0.278, 9.501], [2.43, 9.941, 7.062], [8.785, 8.089, 12.815], [2.712, 2.744, 19.029], [9.802, 7.97, 19.069], [6.273, 5.494, 19.182], [6.289, 8.974, 22.838], [6.324, 4.072, 17.591], [2.843, 7.9, 19.012], [2.791, 8.977, 22.84], [9.969, 2.632, 18.619], [9.759, 5.422, 19.138], [9.869, 9.26, 17.564], [6.489, 8.04, 18.495], [4.536, 6.571, 20.835], [0.787, 5.853, 14.276], [9.93, 3.732, 15.386], [4.534, 2.573, 22.412], [9.787, 6.535, 22.796], [1.038, 9.296, 21.026], [2.788, 3.722, 22.849], [6.396, 3.858, 15.336], [6.285, 1.28, 22.782], [4.022, 0.475, 17.057], [2.788, 10.411, 21.306], [1.03, 1.326, 20.826], [6.29, 10.412, 21.309], [4.534, 1.321, 20.826], [0.99, 5.121, 17.309], [9.789, 10.415, 21.312], [9.789, 8.979, 22.844], [2.775, 0.114, 19.183], [4.539, 9.294, 21.02], [8.038, 1.324, 20.83], [4.539, 7.827, 22.416], [1.125, 1.489, 18.672], [8.092, 1.46, 18.681], [1.035, 2.573, 22.416], [2.866, 4.21, 17.37], [6.282, 3.722, 22.839], [1.052, 6.633, 18.722], [8.107, 6.801, 18.644], [9.621, 4.133, 17.295], [8.04, 7.828, 22.417], [3.134, 4.832, 15.444], [6.286, 5.162, 21.315], [2.786, 5.163, 21.322], [4.692, 6.96, 18.689], [7.941, 2.817, 17.241], [1.038, 7.83, 22.421], [9.786, 1.283, 22.787], [4.696, 5.674, 17.131], [4.584, 3.05, 17.258], [1.884, 2.404, 16.686], [9.788, 5.165, 21.323], [8.041, 6.574, 20.834], [2.679, 9.253, 17.567], [9.834, 0.177, 19.183], [6.062, 0.212, 18.935], [8.038, 4.048, 21.029], [8.042, 9.296, 21.024], [1.024, 0.049, 17.201], [2.788, 6.534, 22.792], [3.099, 7.132, 14.916], [2.784, 1.28, 22.777], [1.037, 4.049, 21.034], [6.291, 6.532, 22.787], [6.075, 9.812, 17.159], [8.694, 7.743, 16.767], [4.533, 4.045, 21.024], [8.036, 2.576, 22.416], [9.785, 3.724, 22.848], [4.454, 1.7, 18.79], [2.847, 5.43, 19.096], [1.034, 6.576, 20.838], [6.292, 2.68, 19.095], [6.204, 0.706, 15.596], [8.092, 10.361, 17.358], [7.2, 7.745, 12.851], [8.822, 7.254, 15.287], [4.505, 8.458, 17.102], [2.595, 10.001, 14.91], [7.952, 5.333, 17.237], [8.377, 5.832, 14.608], [4.302, 5.971, 15.551], [3.097, 8.54, 13.809], [9.941, 4.806, 13.957], [3.959, 2.064, 14.624], [2.887, 1.188, 15.701], [5.754, 6.336, 14.746], [1.072, 8.019, 17.187], [6.954, 5.277, 14.929], [2.158, 5.852, 14.86], [9.316, 8.302, 14.298], [5.801, 2.194, 14.642]]}, "structure_after_r2SCAN": {"cell_angstrom": [10.5, 10.5, 28.0], "elements": "Si O O Si O O Si O O O O O O O O O O O Si Si O Si O O O O Si Si O O Si O O Si Si O Si O Si Si O O O O Si Si O O O O O O O Si Si O O O Si Si Si O O Si O O O Si O O O Si O O O O Hf O O O O Hf O O O O Hf O O O O O O Hf O Hf O O Hf O O O O Hf Hf Hf Hf Hf O Hf Hf Hf Hf O Hf Hf Hf O Hf O O O O Hf O Hf O O O O O O O O O O Hf O O Hf O Hf O O O O O O Be O O O O Be Ti Ti O Ti O O Be Be O Ti", "tags": "00100110100011011001000010011011101100100111100001101101110010010111010111121121111211222212122221221222112121112122112211122111221212221122211211111111111111111111", "positions_angstrom": [[9.808, 4.388, 5.947], [6.827, 3.411, 7.741], [9.695, 6.786, 12.009], [0.954, 9.727, 6.394], [6.502, 7.398, 5.398], [4.993, 6.802, 9.752], [3.011, 4.504, 9.107], [2.878, 5.903, 8.303], [8.621, 7.435, 9.726], [0.759, 0.532, 5.408], [5.803, 4.938, 5.95], [9.678, 7.114, 7.402], [5.023, 8.406, 13.461], [4.223, 0.933, 11.436], [9.866, 4.404, 7.562], [3.102, 8.35, 9.251], [9.514, 1.288, 11.789], [4.779, 7.23, 7.235], [6.358, 0.833, 6.382], [8.612, 0.149, 11.062], [8.28, 4.0, 5.552], [10.03, 7.358, 5.839], [0.396, 3.266, 5.454], [7.738, 0.859, 7.281], [6.135, 4.554, 10.166], [0.888, 8.255, 5.713], [6.811, 3.658, 6.144], [10.009, 6.907, 10.425], [2.02, 10.04, 10.943], [4.859, 0.7, 7.098], [0.047, 4.141, 8.991], [2.657, 7.817, 11.976], [5.259, 5.99, 12.249], [3.263, 0.778, 7.533], [5.829, 3.419, 9.035], [3.496, 4.848, 10.641], [3.914, 7.117, 8.578], [10.159, 9.804, 7.416], [5.817, 1.333, 11.324], [6.037, 6.415, 6.593], [4.265, 3.652, 8.56], [10.456, 3.664, 12.353], [5.985, 2.056, 9.878], [1.623, 3.764, 8.89], [4.986, 5.542, 10.749], [0.844, 1.93, 6.259], [7.196, 6.24, 7.752], [6.655, 10.052, 5.401], [10.175, 5.834, 5.272], [1.637, 2.002, 11.17], [10.414, 5.484, 9.852], [2.39, 1.992, 6.822], [0.71, 7.928, 10.145], [2.767, 0.933, 10.673], [7.415, 8.677, 5.795], [9.094, 9.282, 11.756], [9.936, 2.949, 9.886], [3.138, 1.03, 9.109], [9.21, 0.554, 7.928], [8.287, 7.394, 8.17], [0.048, 2.45, 11.319], [6.299, 2.237, 5.538], [8.869, 8.301, 5.151], [2.151, 8.483, 10.577], [10.222, 1.77, 7.459], [6.168, 2.127, 12.707], [6.992, 0.2, 11.267], [5.922, 7.066, 13.254], [7.6, 8.695, 7.438], [8.978, 0.245, 9.488], [2.43, 9.941, 7.062], [8.871, 8.02, 12.727], [2.956, 2.45, 18.775], [10.034, 7.679, 18.821], [6.505, 5.209, 18.93], [6.522, 8.671, 22.569], [6.552, 3.791, 17.357], [3.054, 7.599, 18.716], [3.024, 8.674, 22.571], [10.194, 2.333, 18.376], [9.979, 5.126, 18.878], [10.09, 8.986, 17.32], [6.706, 7.762, 18.289], [4.768, 6.268, 20.566], [0.994, 5.734, 14.148], [10.14, 3.541, 15.162], [4.767, 2.27, 22.143], [10.02, 6.232, 22.528], [1.27, 8.993, 20.758], [3.02, 3.419, 22.58], [6.588, 3.686, 15.148], [6.518, 0.977, 22.514], [4.191, 0.213, 16.786], [3.021, 10.108, 21.037], [1.263, 1.022, 20.558], [6.522, 10.108, 21.041], [4.766, 1.018, 20.557], [1.227, 4.849, 17.068], [10.022, 10.112, 21.044], [10.022, 8.676, 22.575], [3.0, -0.192, 18.916], [4.771, 8.991, 20.752], [8.271, 1.021, 20.561], [4.772, 7.524, 22.147], [1.36, 1.201, 18.423], [8.324, 1.182, 18.414], [1.268, 2.27, 22.148], [3.092, 3.929, 17.134], [6.515, 3.419, 22.57], [1.278, 6.362, 18.46], [8.318, 6.521, 18.407], [9.848, 3.861, 17.083], [8.273, 7.524, 22.148], [3.363, 4.543, 15.192], [6.519, 4.859, 21.046], [3.019, 4.86, 21.053], [4.92, 6.694, 18.446], [8.177, 2.547, 16.99], [1.271, 7.526, 22.152], [10.018, 0.98, 22.518], [4.894, 5.39, 16.914], [4.819, 2.757, 16.982], [2.05, 2.152, 16.479], [10.02, 4.862, 21.054], [8.274, 6.27, 20.565], [2.898, 8.96, 17.271], [10.061, -0.12, 18.92], [6.28, -0.083, 18.648], [8.271, 3.744, 20.76], [8.274, 8.993, 20.755], [1.243, -0.219, 16.942], [3.021, 6.231, 22.524], [3.342, 6.856, 14.763], [3.016, 0.977, 22.508], [1.27, 3.746, 20.766], [6.524, 6.229, 22.518], [6.33, 9.53, 16.884], [8.839, 7.496, 16.589], [4.766, 3.742, 20.755], [8.269, 2.273, 22.147], [10.018, 3.421, 22.58], [4.682, 1.401, 18.518], [3.076, 5.132, 18.855], [1.266, 6.273, 20.57], [6.52, 2.384, 18.839], [6.396, 0.527, 15.395], [8.323, 10.103, 17.089], [7.311, 7.582, 12.69], [8.956, 7.076, 15.118], [4.751, 8.2, 16.864], [2.714, 9.659, 14.785], [8.177, 5.06, 16.984], [8.561, 5.686, 14.429], [4.511, 5.708, 15.359], [3.239, 8.276, 13.674], [10.128, 4.704, 13.82], [4.073, 1.764, 14.416], [2.997, 0.905, 15.49], [5.974, 6.181, 14.644], [1.269, 7.739, 16.92], [7.16, 5.108, 14.791], [2.388, 5.59, 14.659], [9.357, 8.239, 14.223], [5.909, 2.026, 14.516]]}, "run_times": ["melt and quench of 2 cells with the learned potential PET-MAD, 64 runs (164 atoms): 2,217 to 6,527 s each on 4 vCPUs (AMD EPYC, Intel Xeon).", "r²SCAN relaxation, 128 runs (164 atoms): 104 to 839 s each on 16 vCPUs (AMD EPYC, Intel Xeon).", "HSE06 single point, 4 runs (164 atoms): 380 to 562 s each on 16 vCPUs (AMD EPYC)."]}